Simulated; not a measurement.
{"formula": "Sn15Os3O14", "space_group": "Cm", "property": "Mössbauer parameters", "of": {"nucleus": "189Os"}, "method": {"name": "r²SCAN", "program": "dft", "known_error": "These runs use's own PAW data, which differ from the ground state's."}, "notes": ["The parameters are for atoms at rest. Velocities are for the γ ray of 36.2 keV. The coupling is eQVzz, for the ground level's tabulated quadrupole moment Q of +860 mb (Stone, IAEA, INDC(NDS)-0833, 2021). A site's number counts its element's sites in the structure's order.", "The isomer shift is against a source of ¹⁸⁹Ir, from the density at the nucleus by a straight line that is fitted to the measured shifts of 5 sites. So few sites, none of them in an alloy, make the known error itself unsure, and three of them are complex ions, which we calculated in salts of our own choice. We haven't compared this nucleus's calculated couplings with measured ones.", "Spin–orbit coupling is left out, which can move the gradients at and beside Sn and Os. In our tests it moved some heavy elements' by next to nothing, and Bi's in Bi₂Se₃ by over half.", "The remaining notes are on the crystal's structure and ground state.", "The gap in r²SCAN is typically 20 to 30% too narrow, by our tests."], "values": {"sites": {"Os1": {"isomer_shift_mm_per_s": 0.75, "quadrupole_coupling_mm_per_s": 3.64, "Vzz_1e21_V_per_m2": 5.12, "asymmetry": 0.3, "Vzz_axis": "towards a neighbouring Sn"}, "Os2": {"isomer_shift_mm_per_s": 0.66, "quadrupole_coupling_mm_per_s": 4.92, "Vzz_1e21_V_per_m2": 6.91, "asymmetry": 0.61, "Vzz_axis": "towards a neighbouring Sn"}, "Os3": {"isomer_shift_mm_per_s": 0.64, "quadrupole_coupling_mm_per_s": 10.48, "Vzz_1e21_V_per_m2": 14.7, "asymmetry": 0.58, "Vzz_axis": "towards a neighbouring Sn"}}, "mean_isomer_shift_mm_per_s": 0.68}, "structure": {"cell": {"a": 12.456, "b": 7.128, "c": 13.013, "beta": 108.46}, "sites": [["Sn", "2a", 0, 0, 0], ["Sn", "2a", 0.0428, 0, 0.7043], ["Sn", "2a", 0.2351, 0, 0.2368], ["Sn", "2a", 0.4595, 0, 0.9481], ["Sn", "2a", 0.5696, 0, 0.7433], ["Sn", "2a", 0.6514, 0, 0.4674], ["Sn", "2a", 0.7065, 0, 0.2067], ["Sn", "4b", 0.225, 0.2402, 0.9637], ["Sn", "4b", 0.3026, 0.2579, 0.6997], ["Sn", "4b", 0.3915, 0.2595, 0.4726], ["Sn", "4b", 0.4657, 0.2371, 0.2146], ["Os", "2a", 0.2539, 0, 0.8194], ["Os", "2a", 0.4403, 0, 0.3577], ["Os", "2a", 0.845, 0, 0.0913], ["O", "2a", 0.1804, 0, 0.0689], ["O", "2a", 0.5144, 0, 0.1155], ["O", "2a", 0.6785, 0, 0.6517], ["O", "2a", 0.7799, 0, 0.3778], ["O", "2a", 0.8994, 0, 0.7551], ["O", "2a", 0.9783, 0, 0.5366], ["O", "4b", 0.0462, 0.2529, 0.9432], ["O", "4b", 0.1416, 0.2325, 0.2395], ["O", "4b", 0.2573, 0.2775, 0.533], ["O", "4b", 0.465, 0.214, 0.6581]], "relaxed_in": "r²SCAN", "starting_structure": "a measured one from the Crystallography Open Database"}, "ground_state": {"method": "r²SCAN", "program": "dft", "energy_above_hull_meV_per_atom": 0, "magnetic_order": "none"}, "notes_on_the_results": {"notes": ["By Löwdin's projections in the DFT code, Os1's d orbitals hold 7.46 electrons, and dxy + dx²−y² − (dxz + dyz)/2 − dz² is +0.04, with z along the axis of Vzz; Os2's d orbitals hold 7.49 electrons, and dxy + dx²−y² − (dxz + dyz)/2 − dz² is +0.05, with z along the axis of Vzz; Os3's d orbitals hold 7.43 electrons, and dxy + dx²−y² − (dxz + dyz)/2 − dz² is +0.02, with z along the axis of Vzz. These counts move charge from anions to cations, so they compare only between sites with like neighbours, and to about 0.03 electron. A positive imbalance makes Vzz more positive, but uneven p orbitals, which aren't counted, often outweigh it."]}, "run_times": {"this_property": ["r²SCAN single point with electric field gradients (32 atoms, 72 k-points): 80 s on 4 vCPUs (Intel Xeon).", "r²SCAN single point (32 atoms, 72 k-points): 54 s on 16 vCPUs (AMD EPYC).", "Together these used 20 vCPU-minutes."]}}